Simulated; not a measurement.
{"property": "core-level binding energies and their shifts (XPS)", "surface": "α-cristobalite SiO₂(101) with 4.9 single silanols per nm²", "species": "What this step leaves on the surface.", "step": "Co-reactant's ligand exchange, on α-cristobalite SiO₂(101) with 4.9 single silanols per nm²: first Si₂Cl₆ binds at O–H and loses Cl as HCl; and in this step H₂O replaces the grafted group's Cl with OH, releasing HCl", "equation": "O–Si(SiCl₃)Cl₂* + H₂O → O–Si(SiCl₃)Cl(OH)* + HCl", "notation": "A star marks what is bound to the surface. The atoms before a grafted atom count the surface's hydrogens that its ligands have taken, and it may be bonded to more. SiCl₃ is trichlorosilyl.", "molecules": ["Si₂Cl₆, hexachlorodisilane (HCDS)", "H₂O, water", "HCl, hydrogen chloride"], "structure_from": "r²SCAN+rVV10 in our DFT code relaxed it, after a search with a learned potential. In that functional the step's energy is -0.29 eV, where a negative one is downhill. That doesn't show that the step occurs, and the product may have lower forms.", "series": ["Core levels after a step on several surfaces: first Si₂Cl₆ binds at X–H and loses Cl as HCl; and in this step H₂O replaces the grafted group's Cl with OH, releasing HCl, changing the surface", "Core levels after a step on α-cristobalite SiO₂(101) with 4.9 single silanols per nm²: first a precursor of Si binds at O–H and loses Cl as HCl; and in this step H₂O replaces the grafted group's Cl with OH, releasing HCl, changing the rest of the precursor", "Core levels after a step on α-cristobalite SiO₂(101) with 4.9 single silanols per nm²: first Si₂Cl₆ binds at O–H and loses Cl as HCl; and in this step H₂O replaces the grafted group's L with OH, releasing HL, changing which ligand L reacts", "Core levels after a step on α-cristobalite SiO₂(101) with 4.9 single silanols per nm²: first Si₂Cl₆ binds at O–H and loses Cl as HCl; and in this step HY replaces the grafted group's Cl with Y, releasing HCl, changing the molecule HY", "Core levels after a step on α-cristobalite SiO₂(101) with 4.9 single silanols per nm²: H₂O replaces one Cl of grafted Si₂Cl₆ after another, changing the number of ligands already replaced"], "slab": "The slab was cut from the bulk crystal, with two sheets of tetrahedra. Its lowest layers are held at the bulk's places, and their cut bonds are capped with H. Its top was annealed with the learned potential PET-MAD-S 1.6, and r²SCAN+rVV10 then chose among several forms. Here its cell has 65 O, 34 Si, 16 H and 4 Cl in all, on 1.63 nm², which makes 0.61 of the added species per nm².", "definition": "A binding energy is the energy that takes one electron out of that atom's core shell, with the other electrons relaxed and the nuclei held, as in the main line of an X-ray photoelectron spectrum (XPS). It counts from the clean face's vacuum level, with the substrate's own lines held where they are on the clean face, as spectra are aligned in practice. A measured spectrum counts from the sample's Fermi level, and so lies several eV lower, so it's the distances between the lines here, the substrate's included, that compare with one. A shift is this line less the other, so that a positive one is a higher binding energy. Its initial-state part is the change in the depth of the shell's Kohn–Sham level without a hole, and its final-state part is the rest, which is negative where the hole is better screened. Satellites, multiplets and vibrations are left out.", "method": "Plane-wave PAW DFT in VASP 6.6.1, in r²SCAN, HSE06 and PBEsol, all on that one structure, with a cutoff of 450 eV, real-space projectors, Gaussian smearing of 0.05 eV, the Γ point, and the Coulomb kernel cut off across the vacuum. The PAW files are O, Si_GW, H and Cl_GW. Each energy is the difference of two self-consistent total energies, with and without the hole (ΔSCF). The hole is spherical and has no spin, and the rest of the core is frozen. The runs have no spin. The electron leaves the slab. Our own classical correction turns the thin slab, with a hole in every cell, into a thick solid with one hole. It treats the hole as a charge in a layered dielectric (after Komsa and Pasquarello, Phys. Rev. Lett. 110, 095505, 2013), whose permittivity is the slab's own answer to a field in r²SCAN. With a hole the bands' fillings are held, with few or no empty bands, so VASP's warnings of too few bands and of their order are expected. The energy is minimised until a step gains under 3 meV, or for at most 16 steps (twice, if those still gain over 30), in PBEsol from the ground state's orbitals, and then in each other functional from the last one's. That aims at the state which grows out of the ground state, though where the hole pulls an empty level down, electrons can drift into it. Charges are Bader's, from critic2, and count the hole's own. They're only a rough guide to a shift, since a hole makes its atom's basin swell, and the border between two atoms of one element moves easily. So a species' gain of Bader electrons overstates what the hole draws from the slab, most of all where its atom is bonded to the surface. A bond here is a distance within about 0.4 Å of the sum of two covalent radii. For H that is 0.3 Å, so a line's fragment may be named without an H that bridges to the surface.", "scale": "The calculation gives only differences, so each functional is made to match one measured line of each element, which no shift depends on: Si 2p3/2 at 107.1 eV in SiH4 gas (our estimate from the 107.3 eV that Ozaki et al., 2016 give for Si 2p, which we take for the doublet's centre); Cl 2p3/2 at 207.39 eV in HCl gas (as given by Beach, 1985); O 1s at 539.9 eV in H2O gas (as given by Ozaki et al., 2016).", "known_errors": "Our lab check was on OH, water and small molecules on oxides, half of them on TiO₂. r²SCAN missed 14 measured shifts between two lines of one element in one sample by 0.30 eV on average, or 11% of their mean size (HSE06 by 0.31 eV and PBEsol by 0.29 eV), and by 1.1 at most, and had the right sign in 14 of the 14 of 0.2 eV or more. It missed 4 distances between lines of unlike elements by 0.34 eV on average, or 0.16% (HSE06 by 0.26 eV and PBEsol by 0.53 eV), and by 0.5 at most. That met our own marks. It had no case like this one, with such a species on this sort of substrate, so these values' errors may be larger. On the molecules by which we chose the PAW files, r²SCAN's shifts differed on average from those of all-electron PySCF, whose whole core relaxes, by 0.18 eV for Si (7%; 6 molecules; 0.11 eV in the final-state part alone), 0.09 eV for Cl (3%; 7 molecules; 0.03 eV in the final-state part alone) and 0.03 eV for O (2%; 8 molecules; 0.05 eV in the final-state part alone). In tests on a few insulators and semiconductors, a line moved by 0.03 eV on average and 0.16 at most with the holes twice as far apart, at the same coverage (21 holes, in PBEsol); by 0.03 eV on average and 0.10 at most with a thicker slab (9 holes, in PBEsol); by 0.01 eV on average and 0.08 at most with a finer k-mesh (15 holes, in PBEsol); by 0.03 eV on average and 0.13 at most with a cutoff of 600 eV and exact projectors (9 holes, in r²SCAN). Between our thin slabs of one compound, the distance of the substrate's own lines from each other varies by up to about 0.4 eV (0.7 in SrTiO₃). No shift of a surface species from a free molecule was checked against measurements, and such a one also has the error of the face's vacuum level. The lines are for this coverage, and include the field of the species in the other cells. In three PBEsol tests outside metals, a quarter of the coverage moved a line by 0.14 to 0.37 eV, or 14 to 27% of the species' change to the vacuum level. A line also depends on its structure: bonds 0.02 Å shorter moved one molecule's Hf 4f by 0.22 eV.", "substrate": {"about": "Its own lines are of a hole on one atom near the clean slab's middle, which is only 4 Å under its outermost atoms, moved by their initial-state shifts to the mean of that element's atoms there.", "binding_energy_eV": {"Si 2p3/2": {"r²SCAN": 108.64, "HSE06": 108.69, "PBEsol": 108.4}, "O 1s": {"r²SCAN": 537.97, "HSE06": 537.95, "PBEsol": 537.94}}, "electronic_permittivity_in_the_slab's_middle_in_r²SCAN": 2.2, "change_of_the_vacuum_level_from_the_clean_face's_in_r²SCAN_eV": -0.05}, "lines": [{"line": "Si 2p3/2", "atom": "Si1", "which_is": "Si in Cl4HOSi2, bonded to O, Cl and Si, and to O of the surface", "atoms_like_it_with_itself": 1, "bond_lengths_ang": {"O": [1.62], "Cl": [2.04], "Si": [2.33], "surface O": [1.61]}, "height_over_the_clean_face's_outermost_heavy_atom_ang": 1.4, "binding_energy_eV": {"r²SCAN": 108.32, "HSE06": 108.43, "PBEsol": 108.17}, "shifts": [{"from": "the substrate's own line", "eV": {"r²SCAN": -0.32, "HSE06": -0.26, "PBEsol": -0.24}, "initial-state_part_in_r²SCAN_eV": 0.2, "final-state_part_in_r²SCAN_eV": -0.52}, {"from": "free Si2Cl6's Si bonded to 3 Cl and Si", "eV": {"r²SCAN": -0.86, "HSE06": -0.87, "PBEsol": -0.88}, "initial-state_part_in_r²SCAN_eV": -0.6, "final-state_part_in_r²SCAN_eV": -0.26}], "in_r²SCAN": {"bader_charge_without_and_with_the_hole_e": [2.55, 1.96], "species'_gain_of_bader_electrons_with_the_hole": 0.22, "correction_for_the_hole's_images_already_included_eV": 2.26}}, {"line": "Cl 2p3/2", "atom": "Cl2", "which_is": "Cl in Cl4HOSi2, bonded to Si", "atoms_like_it_with_itself": 4, "bond_lengths_ang": {"Si": [2.03]}, "height_over_the_clean_face's_outermost_heavy_atom_ang": 4.8, "binding_energy_eV": {"r²SCAN": 206.08, "HSE06": 206.1, "PBEsol": 206.03}, "shifts": [{"from": "free Si2Cl6's Cl bonded to Si", "eV": {"r²SCAN": -0.38, "HSE06": -0.37, "PBEsol": -0.39}, "initial-state_part_in_r²SCAN_eV": 0.05, "final-state_part_in_r²SCAN_eV": -0.43}], "in_r²SCAN": {"bader_charge_without_and_with_the_hole_e": [-0.73, 0.04], "species'_gain_of_bader_electrons_with_the_hole": 0.08, "range_of_the_like_atoms'_initial-state_shifts_from_this_one_eV": [-0.24, 0.12], "correction_for_the_hole's_images_already_included_eV": 2.45}}, {"line": "O 1s", "atom": "O3", "which_is": "O in Cl4HOSi2, bonded to H and Si", "atoms_like_it_with_itself": 1, "bond_lengths_ang": {"H": [0.98], "Si": [1.62]}, "hydrogen_bonds": ["accepted from O, 1.76 Å from the H", "donated to O, 1.79 Å from the H"], "height_over_the_clean_face's_outermost_heavy_atom_ang": 1.2, "binding_energy_eV": {"r²SCAN": 538.48, "HSE06": 538.47, "PBEsol": 538.45}, "shifts": [{"from": "the substrate's own line", "eV": {"r²SCAN": 0.51, "HSE06": 0.52, "PBEsol": 0.51}, "initial-state_part_in_r²SCAN_eV": 0.42, "final-state_part_in_r²SCAN_eV": 0.09}, {"from": "free H2O's O bonded to 2 H", "eV": {"r²SCAN": -1.42, "HSE06": -1.43, "PBEsol": -1.45}, "initial-state_part_in_r²SCAN_eV": 1.0, "final-state_part_in_r²SCAN_eV": -2.42}], "in_r²SCAN": {"bader_charge_without_and_with_the_hole_e": [-1.51, null], "species'_gain_of_bader_electrons_with_the_hole": 0.14, "correction_for_the_hole's_images_already_included_eV": 2.21}}, {"line": "Si 2p3/2", "atom": "Si4", "which_is": "Si in Cl4HOSi2, bonded to 3 Cl and Si", "atoms_like_it_with_itself": 1, "bond_lengths_ang": {"Cl": [2.03, 2.05, 2.06], "Si": [2.33]}, "height_over_the_clean_face's_outermost_heavy_atom_ang": 2.9, "binding_energy_eV": {"r²SCAN": 108.75, "HSE06": 108.87, "PBEsol": 108.61}, "shifts": [{"from": "the substrate's own line", "eV": {"r²SCAN": 0.1, "HSE06": 0.18, "PBEsol": 0.2}, "initial-state_part_in_r²SCAN_eV": 0.8, "final-state_part_in_r²SCAN_eV": -0.7}, {"from": "free Si2Cl6's Si bonded to 3 Cl and Si", "eV": {"r²SCAN": -0.44, "HSE06": -0.42, "PBEsol": -0.44}, "initial-state_part_in_r²SCAN_eV": 0.0, "final-state_part_in_r²SCAN_eV": -0.44}], "in_r²SCAN": {"bader_charge_without_and_with_the_hole_e": [2.01, 1.35], "species'_gain_of_bader_electrons_with_the_hole": 0.08, "correction_for_the_hole's_images_already_included_eV": 2.36}}, {"line": "O 1s", "atom": "O5", "which_is": "surface O bonded to Si, and to Si of the species", "atoms_like_it_with_itself": 1, "bond_lengths_ang": {"Si": [1.62], "species Si": [1.61]}, "height_over_the_clean_face's_outermost_heavy_atom_ang": 0.1, "binding_energy_eV": {"r²SCAN": 538.08, "HSE06": 538.06, "PBEsol": 538.06}, "shifts": [{"from": "the substrate's own line", "eV": {"r²SCAN": 0.11, "HSE06": 0.11, "PBEsol": 0.12}, "initial-state_part_in_r²SCAN_eV": 0.3, "final-state_part_in_r²SCAN_eV": -0.19}], "in_r²SCAN": {"bader_charge_without_and_with_the_hole_e": [-1.62, -0.91], "correction_for_the_hole's_images_already_included_eV": 2.15}}], "agreement_of_the_functionals": {"shifts_whose_sign_they_agree_on": 8, "shifts_whose_sign_they_disagree_on": 0, "their_mean_span": "0.04 eV, or 8% of the shifts' mean size"}, "clean_face's_top_atoms'_binding_energies_in_r²SCAN_eV": ["O bonded to H and Si, 0.3 Å deep: 538.52", "Si bonded to 4 O, 1.4 Å deep: 108.74", "O bonded to 2 Si, 1.3 Å deep: 538.13", "Si bonded to 4 O, 1.8 Å deep: 108.64", "O bonded to 2 Si, 1.9 Å deep: 538.04", "Si bonded to 4 O, 2.3 Å deep: 108.73", "O bonded to 2 Si, 2.9 Å deep: 537.98", "Si bonded to 4 O, 2.9 Å deep: 108.63"], "structure": {"about": "In Å, with z along the outward normal. The atoms with lines are numbered, and the rest of the species and the slab's nearest atoms follow.", "cell_ang": [[12.857, 0.0, 0.0], [-2.052, 12.692, 0.0], [0.0, 0.0, 23.0]], "atoms": ["Si1 0.00 0.00 0.00", "Cl2 -1.22 -0.37 3.43", "O3 0.56 -1.52 -0.15", "Si4 -1.77 -0.02 1.51", "O5 -0.70 0.55 -1.35", "Cl -2.75 1.77 1.40", "Cl -3.10 -1.49 0.93", "Cl 1.50 1.25 0.59", "H 1.46 -1.76 -0.44", "Si -0.58 1.27 -2.79", "H -0.41 -2.63 -1.11", "O 2.82 -2.55 -1.30", "H 2.94 -3.50 -1.18", "H -4.12 -0.33 -0.97", "O 0.65 2.30 -2.72", "O -0.39 0.13 -3.92", "O -1.95 2.05 -3.12", "O -1.04 -3.17 -1.62", "O 1.81 -1.04 -3.14", "Si 3.11 -1.92 -2.78", "H -4.28 2.87 -1.10", "O -4.32 0.22 -1.73", "Si 0.60 -1.11 -4.22"]}, "run_times": ["the ground state of a slab in VASP, in PBEsol and then r²SCAN and then HSE06, with its answer to a field (119 atoms): 1,574 s on 16 vCPUs (AMD EPYC).", "a core hole of a slab in VASP, in PBEsol and then r²SCAN and then HSE06, 5 runs (119 atoms): 698 to 1,161 s each on 16 vCPUs (AMD EPYC)."]}